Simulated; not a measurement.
{"formula": "SbSI", "space_group": "Pnma", "property": "the elastic constants, and the bulk, shear and Young's moduli", "method": {"name": "small strains, starting from the crystal as relaxed in BEEF-vdW", "program": "VASP 6.6.1", "run_in": "BEEF-vdW", "as_run": ["VASP strained the relaxed crystal, in BEEF-vdW."], "in_general": "The cell is strained slightly along each independent direction, its atoms are relaxed, and the elastic constants are read from the stresses, in the ground state's own method and magnetic order. The moduli are Hill's means for a dense polycrystal at 0 K. They say how a perfect crystal gives at first, and nothing of when it yields or breaks. Our DFT code, VASP or ABINIT gives the forces and stresses, and our own scripts fit the constants to them. Outside our DFT code they also relax the atoms, and they correct VASP's stress for its cutoff."}, "notes": ["VASP strained the relaxed crystal, in BEEF-vdW."], "caution": "Some of these results are doubtful; see the notes after them.", "structure": {"cell": {"a": 9.138, "b": 4.164, "c": 10.931}, "sites": [["Sb", "4c", 0.0988, 0.25, 0.1236], ["S", "4c", 0.3479, 0.25, 0.4657], ["I", "4c", 0.0234, 0.25, 0.6851]], "relaxed_in": "BEEF-vdW", "starting_structure": "a measured one from the Crystallography Open Database"}, "values": {"bulk_modulus_in_GPa": null, "shear_modulus_in_GPa": null, "Young's_modulus_in_GPa": null}, "notes_on_the_results": {"notes": ["Stiffness: no reliable result. Two cells with opposite strains lie on average 0.12 meV per atom lower than they would if their stress were linear in the strain, so the stresses give no reliable elastic constants. That happens where the atoms are about to shift off their places, and any strain of that kind tips them.", "A linear fit to the stresses all the same gives, in GPa, C₁₁ = 12.4, C₁₂ = 1.4, C₁₃ = 4.3, C₂₂ = 46.2, C₂₃ = 4.2, C₃₃ = 13.7, C₄₄ = 6.3, C₅₅ = 3.8, C₆₆ = −4.9 (atoms relaxed under strains of about 1%, x along a and y in the plane of a and b). By those the crystal would be mechanically unstable. These numbers may be far off, and don't count as results."]}, "run_times": {"this_calculation": ["The learned potential PET-OMat, finite-difference Hessian to precondition DFT's relaxation, 7 runs (12 atoms): 8 to 11 s each on 4 vCPUs (AMD EPYC), summing to 66 s.", "VASP, BEEF-vdW relaxation in a fixed cell for the elastic constants, 7 runs (12 atoms, 60 k-points): from 5.3 min (2 steps) to 23 min (7 steps) on 16 vCPUs, summing to 76 min.", "Together these used 20 vCPU-hours."]}}